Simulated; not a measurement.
{"formula": "Na3Bi2MnS6", "space_group": "C2/m", "property": "electric field gradients and quadrupole couplings", "method": {"name": "r²SCAN", "program": "dft", "known_error": "In our tests on 74 crystals, none a known magnet or with a U, 83 quadrupole couplings lay typically 10% from the measured ones, but small ones can be far off, and in four salts with nearly degenerate d orbitals Fe's Mössbauer splittings were mostly 1.6 to 3 times too large."}, "notes": ["The gradients are for atoms at rest. Vzz is the tensor's principal value of largest size. A coupling is the size of eQVzz/h, for the isotope's tabulated quadrupole moment Q (Stone, IAEA, INDC(NDS)-0833, 2021, and for Bi arXiv:2503.19488). A site's number counts its element's sites in the structure's order. The gradients are calculated with harder PAW data than usual, which can change the gradients at elements other than Bi by about a tenth.", "Spin–orbit coupling is left out, which can move the gradients at and beside Bi. In our tests it moved some heavy elements' by next to nothing, and Bi's in Bi₂Se₃ by over half.", "The gradients are those of the magnetic state, whose order, uneven filling of the orbitals or slight distortion can give a site a gradient or an asymmetry that the structure's symmetry forbids. Where it makes a site's atoms differ, the largest is given. An NQR line leaves out the hyperfine field of that order, which would split it.", "The remaining notes are on the crystal's structure and ground state.", "Without spin–orbit coupling, the gap in r²SCAN of a compound of Pb, Bi or Po can be far wider than the real one, as it is in PbTe and Bi₂Te₃.", "r²SCAN can choose the wrong magnetic order, or give one to a crystal that really has none."], "caution": "Some of these results are doubtful; see the notes after them.", "values": {"sites": {"Na1": {"Vzz_1e21_V_per_m2": 1.2, "asymmetry": 0.36, "isotope": "23Na", "quadrupole_coupling_size_MHz": 3.02, "highest_NQR_line_MHz": 1.54}, "Na2": {"Vzz_1e21_V_per_m2": -0.47, "asymmetry": 0.22, "isotope": "23Na", "quadrupole_coupling_size_MHz": 1.17, "highest_NQR_line_MHz": 0.591}, "Bi": {"Vzz_1e21_V_per_m2": -4.23, "asymmetry": 0.44, "Vzz_axis": "towards a neighbouring S", "isotope": "209Bi", "quadrupole_coupling_size_MHz": 43.2, "highest_NQR_line_MHz": 7.08}, "Mn": {"Vzz_1e21_V_per_m2": 3.14, "asymmetry": 0.0, "isotope": "55Mn", "quadrupole_coupling_size_MHz": 25.0, "highest_NQR_line_MHz": 7.51}, "S1": {"Vzz_1e21_V_per_m2": 4.64, "asymmetry": 0.23, "isotope": "33S", "quadrupole_coupling_size_MHz": 7.78, "highest_NQR_line_MHz": 3.92}, "S2": {"Vzz_1e21_V_per_m2": -1.99, "asymmetry": 0.81, "isotope": "33S", "quadrupole_coupling_size_MHz": 3.34, "highest_NQR_line_MHz": 1.84}}}, "structure": {"cell": {"a": 6.783, "b": 11.845, "c": 7.016, "beta": 108.84}, "sites": [["Na", "2a", 0, 0, 0], ["Na", "4g", 0, 0.3284, 0], ["Bi", "4h", 0, 0.1695, 0.5], ["Mn", "2d", 0, 0.5, 0.5], ["S", "4i", 0.2841, 0, 0.7128], ["S", "8j", 0.2324, 0.3454, 0.7312]], "relaxed_in": "r²SCAN", "starting_structure": "a calculated one from the Alexandria database"}, "ground_state": {"method": "r²SCAN", "program": "dft", "energy_above_hull_meV_per_atom": 48, "magnetic_order": "ferromagnetic", "kind_of_order_is_decided_in_this_method": false}, "notes_on_the_results": {"notes": ["By Löwdin's projections, Bi's p orbital along the axis of Vzz holds 0.72 electrons, and the two across it 0.72 each on average. These counts move charge from anions to cations, so they compare only between sites with like neighbours, and to about 0.03 electron. In our tests an imbalance of under 0.2 electron followed the gradient poorly.", "Where the asymmetry is near 1, Vzz's sign and axis say little.", "The remaining notes are on the crystal's structure and ground state.", "The magnetic order is undecided, since the lowest states are too close to rank with confidence.", "The gap depends on the order: in r²SCAN and on the same k-points, another state, with opposed spins and no net moment, has a gap that is 0.19 eV wider."]}, "run_times": {"this_property": ["r²SCAN single point with electric field gradients (12 atoms, 192 k-points, spin-polarised, 800 eV cutoff): 65 s on 16 vCPUs (Intel Xeon).", "r²SCAN single point (12 atoms, 192 k-points, spin-polarised): 41 s on 16 vCPUs (Intel Xeon).", "Together these used 28 vCPU-minutes."]}}